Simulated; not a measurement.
{"step": "CH2C(C)CCH* → CH2CC* + CHC*", "face": "CsCl-type RuSi(110)", "about": "Part of a network of reactions for the thermal atomic layer deposition of RuSi on itself. The slab was cut from the crystal at rev-vdW-DF2's lattice (a = 2.931 Å), and is 6.3 Å thick, with its lowest 50% of atoms held and Ru and Si outermost. In rev-vdW-DF2 it had the lowest surface energy of 8 endings of 5 low-index faces that aren't polar, each in its smallest cell, at chemical potentials midway between those of the film's equilibria with its two neighbouring solids. In rev-vdW-DF2's tests of this slab with Cl, CO and an adatom, a finer k-mesh than the energies' moved an energy of adsorption by up to 0.03 eV (1.5%), a wider cell (where the site was the same) by 0.02 eV (1.1%), and more held layers by 0.04 eV (2.2%), where the percentages are of those energies' mean size. The film is taken to be this form of the crystal, though it may grow in another, or be amorphous.", "method": "Plane-wave PAW DFT in our DFT code. rev-vdW-DF2 made the structures and vibrations, from starts that learned potentials proposed, and r²SCAN+rVV10, optB88-vdW and RPBE are single points on those structures. optB88-vdW is close kin to rev-vdW-DF2, so their agreement shows little, and RPBE has no dispersion, so it binds large fragments too weakly. A star marks what is adsorbed. Each fragment is alone in its cell on a clean face, where a film that grows is crowded and rough. Energies are electronic, with no zero-point energy unless they say so. The slab is Ru32Si32, with its lowest 32 atoms held, in a cell of 0.97 nm² by 22.5 Å, with a dipole correction. Its k-mesh is 2×2 shifted for structures and 3×3 for energies, which are extrapolated from a Gaussian smearing of 0.2 eV. Each energy had a search for lower electronic states. rev-vdW-DF2's also tested for a magnet, and the other methods have spin only where it found one. Wavenumbers are with the slab held still, so by the reduced mass the stretch of a bond to one of its atoms is too low, by up to about half where that atom is much the lighter. Reactants and products are each at their lowest found, and apart, from runs that aren't among those timed here. Atoms count as bonded within 1.22 times the sum of their covalent radii plus 0.1 Å, and hollows of different stacking aren't told apart.", "search": "The learned potential PET-MAD began 18 scans and 40 guesses with the bonds half made, and refined the lowest, which it also tried at 24 other places. Another learned potential climbed from 32 copies of the lowest tops. DFT tried 2 of the lowest paths, and a lower one may exist. Moves between sites and conformers are taken to be faster than the step. One calculator jumped between all these structures, which is the likely cause of any warning on its trajectory's energy.", "known_errors": ["Against 15 barriers of small molecules on Ru, Rh, Ir and NiAl, derived from measurements (three are those of functionals that match molecular beams, one of them RPBE), the mean absolute error was 0.41 eV (46% of the mean size) in rev-vdW-DF2, 0.50 (55%) in r²SCAN+rVV10, 0.35 (39%) in optB88-vdW and 0.16 (18%) in RPBE. On average rev-vdW-DF2 put the 7 from the gas 0.56 eV (77%) too low, the 5 splittings on the surface 0.29 eV (31%) too low and the 3 recombinations 0.28 eV (22%) too high. In rev-vdW-DF2, 29 differences between them of over 0.2 eV (0.87 on average) were 58% off, and 86% had the right sign. So rev-vdW-DF2 missed our pass mark (0.2 eV and 25%, with differences under 50% off and 85% right in sign). RPBE met it. Trends between faces are barely tested. No measured case had a halogen, a precursor or a large ligand, or was on Mo or a silicide.", "A random 162 steps were searched again on PET-MAD alone, about three times as hard and from another seed. In rev-vdW-DF2 its top was over 0.1 eV lower (about 14% of a typical barrier) in 24, and that much higher in 11. Only 10 of the lower ones were converged saddles that lead to the products, and those were at most 0.5 eV lower.", "As a test of the program alone, VASP made r²SCAN+rVV10 single points on the same structures for 1099 steps of smaller fragments without spin. Its barriers differed from our DFT code's by a mean 0.004 eV (0.6% of their mean size), and by at most 0.03."], "outcome": "The top is a saddle that was converged on DFT's forces, with a negative curvature along its mode. DFT relaxations from its two sides gave the structures before and after it. Those could stop at 0.05 eV/Å, so either may be a shelf and no true minimum.", "top_above_the_reactants_eV": {"rev-vdW-DF2": 1.27, "r²SCAN+rVV10": 1.31, "optB88-vdW": 1.33, "RPBE": 1.29, "range": "0.06 eV, 5% of their mean size (0.06 eV without RPBE)"}, "reaction_energy_eV": {"rev-vdW-DF2": 0.23, "r²SCAN+rVV10": 0.21, "optB88-vdW": 0.25, "RPBE": 0.03, "range": "0.22 eV, 122% of their mean size (0.04 eV without RPBE)", "signs": "too near zero to tell"}, "rates": {"about": "By transition-state theory, at kT/h over the highest in free energy of the top and the two sides, with no tunnelling, diffusion or count of equivalent paths. Where two fragments meet, a constant is per site, and is to be multiplied by both coverages. The adsorbate's atoms vibrate harmonically on a rigid slab, with imaginary modes and those under 50 cm⁻¹ raised to that, which understates the entropy of what is loosely bound.", "°C": [200, 300, 400], "forward": {"rev-vdW-DF2_zero_point_change_to_the_top_eV": -0.13, "rev-vdW-DF2_prefactor_over_the_top_at_300_°C_per_s": "4.1e+13", "log10_rate_constant_per_s": {"rev-vdW-DF2": [1.4, 3.6, 5.2], "r²SCAN+rVV10": [0.9, 3.3, 4.9], "optB88-vdW": [0.7, 3.1, 4.8], "RPBE": [1.1, 3.4, 5.0], "range": [0.7, 0.5, 0.4], "range_without_RPBE": [0.7, 0.5, 0.4]}}, "backward": {"rev-vdW-DF2_zero_point_change_to_the_top_eV": -0.01, "rev-vdW-DF2_prefactor_over_the_top_at_300_°C_per_s": "1.7e+12", "log10_rate_constant_per_s": {"rev-vdW-DF2": [1.3, 3.2, 4.5], "r²SCAN+rVV10": [0.6, 2.7, 4.1], "optB88-vdW": [0.9, 2.8, 4.2], "RPBE": [-1.0, 1.3, 2.9], "range": [2.3, 1.9, 1.6], "range_without_RPBE": [0.7, 0.5, 0.4]}}}, "in_rev-vdW-DF2": {"apart": {"CH2C(C)CCH*": "C to 2 Ru and 1 Si; C to 1 Ru (×2); C to 1 Ru and 1 Si (×2)", "CHC*": "C to 2 Ru and 1 Si; C to 2 Ru", "CH2CC*": "C to 2 Ru and 1 Si; C to 1 Ru"}, "along_the_path": {"before": {"eV_against_the_top_on_the_structures_mesh": -0.85, "parting_C2–C6_Å": 1.54, "bonded": "C to 2 Ru and 1 Si; C to 1 Ru (×2); C to 1 Ru and 1 Si; C to 2 Ru"}, "top": {"eV_against_the_top_on_the_structures_mesh": 0.0, "parting_C2–C6_Å": 2.31, "bonded": "C to 2 Ru and 1 Si; C to 1 Ru (×2); C to 1 Ru and 1 Si; C to 2 Ru"}, "after": {"eV_against_the_top_on_the_structures_mesh": -0.46, "parting_C2–C6_Å": 3.56, "bonded": "C to 2 Ru and 1 Si (×2); C to 1 Ru (×2); C to 2 Ru"}}, "at_the_top": {"bonds_to_the_slab_Å": {"C1–Si(s)": [1.83], "C1–Ru(s)": [2.16, 2.22], "C2–Ru(s)": [2.2], "C3–Ru(s)": [2.3], "C6–Si(s)": [1.84], "C6–Ru(s)": [2.22], "C7–Ru(s)": [2.19, 2.27]}, "own_bonds_Å": {"C1–C2": 1.36, "C2–C3": 1.4, "C3–H4": 1.09, "C3–H5": 1.1, "C6–C7": 1.35, "C7–H8": 1.09}, "bader_charge_e": -2.04, "bader_charges_e": {"C1": -0.92, "C2": -0.17, "C3": -0.08, "H4": 0.07, "H5": 0.07, "C6": -0.84, "C7": -0.28, "H8": 0.11}, "work_function_eV": {"clean": 5.14, "with_it": 4.59}, "d_band_centre_of_the_bonded_atoms_when_clean_eV": -1.33, "largest_move_of_a_slab_atom_Å": 0.4, "wavenumbers_cm-1": "319i 161 220 239 267 316 369 415 428 480 526 599 699 704 893 909 979 1054 1385 1404 1476 3003 3094 3119", "structure_Å": "C1 0.00 0.00 1.08; C2 0.71 0.88 1.84; C3 2.04 0.86 2.27; H4 2.53 1.79 2.57; H5 2.42 -0.05 2.74; C6 -0.03 3.00 1.30; C7 -0.77 4.05 1.70; H8 -1.22 4.33 2.65; Si(s) -1.20 0.69 -0.12; Ru(s) 1.87 0.50 0.01; Ru(s) 0.13 -1.82 -0.08; Si(s) 1.11 2.82 -0.15; Ru(s) -1.76 3.05 -0.08; Ru(s) -0.13 5.25 -0.02"}}, "run_times": ["a search for a fragment's poses with the learned potential PET-MAD (72 atoms): 150 s on 16 vCPUs (AMD EPYC).", "a search for a step's saddles with the learned potential PET-MAD (72 atoms): 484 s on 16 vCPUs (AMD EPYC).", "rev-vdW-DF2 search for a saddle and its ends in our DFT code, with the learned potential PET-MAD choosing the steps (72 atoms): 266 s on 16 vCPUs (AMD EPYC).", "rev-vdW-DF2 relaxation of a slab in our DFT code (64 atoms): 22 s on 16 vCPUs (AMD EPYC).", "rev-vdW-DF2 single point on a slab in our DFT code, with a search for lower electronic states, 3 runs (64 to 72 atoms): 13 to 132 s each on 16 vCPUs (AMD EPYC).", "r²SCAN+rVV10 single point on a slab in our DFT code, with a search for lower electronic states, 2 runs (64 to 72 atoms): 57 to 71 s each on 16 vCPUs (AMD EPYC).", "optB88-vdW single point on a slab in our DFT code, with a search for lower electronic states, 2 runs (64 to 72 atoms): 24 to 25 s each on 16 vCPUs (AMD EPYC).", "RPBE single point on a slab in our DFT code, with a search for lower electronic states, 2 runs (64 to 72 atoms): 15 to 24 s each on 16 vCPUs (AMD EPYC).", "searches for saddles and their ends with a learned potential, and not DFT (72 atoms): 14 s on one shared H100.", "rev-vdW-DF2 force constants of an adsorbate by finite differences in our DFT code, 2 runs (72 atoms): 176 to 248 s each on 16 vCPUs (AMD EPYC)."]}